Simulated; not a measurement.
{"formula": "Co2Mn3O8", "space_group": "Pmn2_1", "property": "dielectric response", "method": {"name": "r²SCAN+U (U = 2.3 eV on Co and 1.7 eV on Mn) finite displacements for the vibrations and the Born charges, by forces and Berry phases, and PBEsol+U (U = 3.32 eV on Co and 3.9 eV on Mn) perturbation theory for the electronic permittivity, at 0 K, in its magnetic order", "program": "dft", "known_error": "In our tests on magnetic insulators, nearly all with a U, PBEsol's electronic permittivity on its own structures was typically 17% above the measured one (17 crystals, whose mean errors ran from 5 to 40%), and in CrN, where it stood in as it does here, both permittivities were about 35% above those of one measured film."}, "notes": ["The indices and the reflectance, at normal incidence, hold well below the gap and above the vibrations, and the polarisability is by Clausius and Mossotti's relation. A single permittivity is a mean over directions, and the single index and the reflectance follow from the mean electronic permittivity. The principal indices are listed lowest first, and the birefringence is their spread.", "Tensors have x along a and y in the plane of a and b, and a Born tensor is that of the atom at its site's listed position, with a row for each direction of the field. An element's sites are numbered in the structure's order.", "The listed frequencies are harmonic, at Γ and transverse, with each degenerate set given once. Stability away from Γ wasn't calculated.", "The static permittivity is for a cell that keeps its shape, so it leaves out any part from a piezoelectric strain.", "The remaining notes are on the crystal's structure and ground state.", "In our tests on oxides, the gap in r²SCAN with a U missed measured ones by 0.5 eV on average, and was about as often too wide as too narrow.", "r²SCAN+U can choose the wrong magnetic order, or give one to a crystal that really has none."], "caution": "Some of these results are doubtful; see the notes after them.", "values": {"static_permittivity": 14.9, "electronic_permittivity": 8.34, "ionic_permittivity": 6.59, "refractive_index": 2.89, "principal_refractive_indices": [2.56, 3.002, 3.077], "birefringence": 0.517, "reflectance_below_the_gap": 0.236, "electronic_polarisability_Å3_per_formula_unit": 22.3, "static_permittivity_tensor": [[16.6, 0, 0], [0, 17.5, 0], [0, 0, 10.7]], "electronic_permittivity_tensor": [[9.01, 0, 0], [0, 9.47, 0], [0, 0, 6.55]], "born_charges_e": [{"site": "Co1", "mean": 2.26, "tensor": [[2.21, 0, 0], [0, 2.19, -0.01], [0, 0.02, 2.39]]}, {"site": "Co2", "mean": 2.32, "tensor": [[1.91, 0, 0], [0, 1.88, -0.03], [0, -0.2, 3.18]]}, {"site": "Mn1", "mean": 4.14, "tensor": [[4.51, 0, 0], [0, 5.73, -1.31], [0, -0.45, 2.19]]}, {"site": "Mn2", "mean": 4.04, "tensor": [[5.38, -0.13, 0.02], [0.12, 4.74, -0.7], [0.17, -0.41, 2.01]]}, {"site": "O1", "mean": -2.26, "tensor": [[-2.47, 0, 0], [0, -2.44, -0.12], [0, -0.04, -1.86]]}, {"site": "O2", "mean": -2.25, "tensor": [[-2.76, 0, 0], [0, -2.59, -0.4], [0, -0.36, -1.38]]}, {"site": "O3", "mean": -1.85, "tensor": [[-2.87, 0, 0], [0, -1.57, -0.6], [0, -0.53, -1.12]]}, {"site": "O4", "mean": -1.97, "tensor": [[-2.96, 0, 0], [0, -1.72, -0.68], [0, -0.44, -1.23]]}, {"site": "O5", "mean": -2.22, "tensor": [[-2.11, -0.45, 0.51], [-0.49, -2.78, -0.24], [0.21, -0.17, -1.77]]}, {"site": "O6", "mean": -2.02, "tensor": [[-2.05, 0.58, -0.58], [0.62, -2.7, -0.28], [-0.48, -0.31, -1.33]]}], "infrared_active_frequencies_cm-1": [70, 164, 173, 173, 176, 189, 192, 199, 205, 213, 218, 220, 241, 247, 250, 296, 297, 301, 315, 326, 349, 360, 382, 394, 399, 427, 440, 442, 445, 450, 458, 460, 468, 469, 475, 480, 498, 500, 517, 524, 526, 534, 563, 576, 587, 592, 595, 604, 611, 628, 630, 636, 649, 665, 670, 674, 700, 701, 721], "permittivity_that_each_adds": [0.0, 0.0, 0.0, 0.01, 0.0, 0.05, 0.11, 0.0, 0.03, 0.53, 0.0, 0.01, 0.0, 0.1, 0.17, 0.03, 0.06, 0.06, 0.08, 0.02, 0.0, 0.01, 0.0, 0.63, 0.02, 0.0, 0.01, 0.0, 0.0, 0.0, 0.04, 1.1, 0.02, 0.0, 0.84, 0.47, 0.16, 0.01, 0.67, 0.0, 0.17, 0.44, 0.11, 0.07, 0.05, 0.02, 0.01, 0.02, 0.05, 0.09, 0.04, 0.07, 0.05, 0.14, 0.01, 0.02, 0.01, 0.0, 0.0], "other_optical_frequencies_cm-1": [82, 159, 215, 220, 297, 303, 330, 392, 440, 453, 486, 525, 529, 585, 611, 619], "highest_polar_longitudinal_frequency_cm-1": 721}, "structure": {"cell": {"a": 5.745, "b": 4.915, "c": 9.324}, "sites": [["Co", "2a", 0, 0.1712, 0], ["Co", "2a", 0, 0.173, 0.3958], ["Mn", "2a", 0, 0.8235, 0.6826], ["Mn", "4b", 0.2405, 0.6667, 0.1846], ["O", "2a", 0, 0.1582, 0.7901], ["O", "2a", 0, 0.493, 0.5771], ["O", "2a", 0, 0.5411, 0.0706], ["O", "2a", 0, 0.8099, 0.2929], ["O", "4b", 0.2216, 0.016, 0.5657], ["O", "4b", 0.237, 0.655, 0.7881]], "relaxed_in": "r²SCAN+U (U = 2.3 eV on Co and 1.7 eV on Mn)", "starting_structure": "a measured one from the Crystallography Open Database"}, "ground_state": {"method": "r²SCAN+U", "program": "dft", "energy_above_hull_meV_per_atom": 0, "magnetic_order": "ferrimagnetic"}, "notes_on_the_results": {"notes": ["Perturbation theory here doesn't take r²SCAN with spin, so the electronic permittivity is PBEsol+U's, on the same structure. HSE06 gave no electronic permittivity. The response to a field didn't converge with the k-points of our usual mesh, and no finer one was run. So PBEsol stood in for HSE06, with a U of 3.32 eV on Co and 3.9 eV on Mn. In our tests PBEsol+U's value was 8 to 34% above HSE06's in seven magnets, and 81% in one with a narrow gap, so it doesn't compare well with another crystal's in HSE06.", "Of the 6.59 that the ions add to the mean permittivity, 1.10 comes from the vibration at 460 cm⁻¹ (kinetic energy 82% O and 17% Mn), 0.84 from that at 475 cm⁻¹ (66% O and 32% Mn) and 0.67 from that at 517 cm⁻¹ (91% O). The lowest vibration that adds 0.1 or more is at 192 cm⁻¹ (93% Co), and adds 0.11. The polar vibrations' mean frequency, weighted by what each adds and taken over inverse squares, is 379 cm⁻¹. That leaves out those under 192 cm⁻¹, which together add only 0.07.", "The lowest optical vibration's kinetic energy is 45% Mn, 32% O and 23% Co, and the highest one's 76% O and 24% Mn.", "For comparison, the crystal was relaxed again and calculated wholly in PBEsol, with a U of 3.32 eV on Co and 3.9 eV on Mn. Its volume there is 0.5% smaller. Its gap on the k-mesh is then 1.06 eV. That gives a mean electronic permittivity of 8.72 and a static one of 15.0, with the lowest vibration at 68 cm⁻¹. That relaxation, and any run in PBEsol with phonons or Berry phases, count in this record's times, but not in its values."]}, "run_times": {"this_property": ["r²SCAN+U finite-difference Γ-point phonons with their ground state (26 atoms, 72 k-points, spin-polarised): 5.1 min on one H100 GPU.", "r²SCAN+U single point with Berry-phase polarisation, 40 runs (26 atoms, 120 k-points, spin-polarised): 93 s to 6.5 min each on 16 vCPUs, summing to 2.6 h.", "r²SCAN+U single point with Berry-phase polarisation, 7 runs (26 atoms, 120 k-points, spin-polarised): 22 to 33 s each on one H100 GPU, summing to 3.2 min.", "HSE06 single point (26 atoms, 18 k-points, spin-polarised): 3.6 min on 16 vCPUs (AMD EPYC).", "HSE06 DFPT permittivity and Born charges with their ground state (26 atoms, 18 k-points, spin-polarised): 29 min on 32 vCPUs (AMD EPYC).", "PBEsol+U single point, 4 runs (26 atoms, spin-polarised): from 24 s (36 k-points) to 2.7 min (144 k-points) on 4 vCPUs (Intel Xeon), summing to 4.6 min.", "PBEsol+U search for the lowest filling of the orbitals (26 atoms, 12 k-points, spin-polarised, light settings): 2.4 min on 4 vCPUs (Intel Xeon 6975P-C).", "PBEsol+U single point with band energies, 9 runs (26 atoms, 144 k-points, spin-polarised): from 58 s (bands at 10 k-points) to 3.4 min (bands at 73 k-points) on 4 vCPUs, summing to 15 min.", "PBEsol+U single point with band energies (26 atoms, 144 k-points, bands at 26 k-points, spin-polarised): 36 s on 16 vCPUs (AMD EPYC).", "PBEsol+U DFPT permittivity and Born charges with their ground state (26 atoms, 90 k-points, 360-point k-mesh for the field's response in a reduced basis, spin-polarised): 21 min on 16 vCPUs (Intel Xeon).", "PBEsol+U relaxation (26 atoms, 36 k-points, spin-polarised, 6 steps): 47 s on 4 vCPUs (AMD EPYC 9R45).", "PBEsol+U DFPT Γ-point phonons, permittivity and Born charges with their ground state (26 atoms, 90 k-points, 360-point k-mesh for the field's response in a reduced basis, spin-polarised): 78 min on 16 vCPUs (AMD EPYC).", "Together these used 87 vCPU-hours and 8.3 min of an H100."]}}